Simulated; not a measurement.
{"formula": "BaCu(CO3)F2", "space_group": "P6_3/m", "property": "orbital make-up of the electronic states", "method": {"name": "r²SCAN+U (U = 3 eV on Cu), with Löwdin's projections of the states", "program": "our DFT code", "known_error": "In our tests on eleven compounds of Cr to Ni, VASP's U, which acts on other orbitals than our DFT code's, gave the d states 1 to 9 points more of the valence edge, in one made the lowest empty state another band's, and moved the d states' centre up by up to 0.4 eV and the anion's p down by up to 0.6 in the five where those were compared, while another choice of orbitals often changes a share by 10 to 60% of itself."}, "notes": ["Our DFT code projects the states on free atoms' orbitals, made orthogonal by Löwdin's method, and our own script averages over energy, so counts and shares are approximate.", "A shell's centre is the mean energy of the middle 80% of its filled states, over all its element's atoms, and its marks are the means around their 10% and 90% points. Its count includes its share of the bonds, so a formally empty shell has one too.", "What a shell has below the lowest energy that is counted, as in the 2s bands of N, O and F, is left out, so its count can be short.", "Energies are from the valence-band top, and states are counted down to −12 eV, or −17 for Ba 5p. A shell may have gaps between its marks, so its centre is a mean and needn't be a level. Weight in a distant band can pull a mark far out, and the centre too.", "The U lowers the filled states of the shell that it acts on and raises the empty ones, so these figures depend on its size.", "The shares of the highest filled and the lowest empty state are means over any states that are degenerate with them. Those within 0.3 eV can differ, since a flatter band nearby can outweigh that state.", "The rest of the states lies in shells that aren't named, such as most elements' outer s, or in no orbital, as between the atoms. Most metals' empty p shells aren't projected on, so their neighbours' counts and shares take in part of that weight.", "The empty d shell of Ba is projected on for the shares, and not for the counts.", "The d shell of Ba is wide enough to take in part of the neighbours' states, so its weight in the filled states can be too high.", "These states are calculated without spin–orbit coupling, which would split Ba 5p.", "The remaining notes are on the crystal's structure and ground state.", "In our tests on ten oxides and oxychlorides of divalent Cu, the gap in r²SCAN with a U missed measured ones by 0.4 eV on average, and was from 1.0 too narrow to 0.4 too wide.", "r²SCAN+U can choose the wrong magnetic order, or give one to a crystal that really has none."], "caution": "The crystal's structure or ground state is in some doubt; see the notes after the results.", "structure": {"cell": {"a": 4.91, "c": 9.49}, "sites": [["Ba", "2b", 0, 0, 0], ["Cu", "2c", "1/3", "2/3", 0.25], ["C", "2d", "2/3", "1/3", 0.25], ["O", "6h", 0.3801, 0.108, 0.25], ["F", "4f", "1/3", "2/3", 0.0503]], "relaxed_in": "r²SCAN+U (U = 3 eV on Cu)", "starting_structure": "a calculated one from the Open Quantum Materials Database"}, "values": {"filled_shells": {"Ba 5p": {"electrons_per_atom": 6.0, "centre_eV": -10.61, "lower_mark_eV": -10.8, "upper_mark_eV": -9.4}, "Cu 3d": {"electrons_per_atom": 9.1, "centre_eV": -3.43, "lower_mark_eV": -5.7, "upper_mark_eV": -1.4}, "C 2p": {"electrons_per_atom": 1.4, "centre_eV": -6.32, "lower_mark_eV": -7.0, "upper_mark_eV": -4.7}, "O 2p": {"electrons_per_atom": 4.9, "centre_eV": -3.56, "lower_mark_eV": -7.5, "upper_mark_eV": -0.9}, "F 2p": {"electrons_per_atom": 5.8, "centre_eV": -3.26, "lower_mark_eV": -4.9, "upper_mark_eV": -2.0}}, "shares_within_0.3_eV_of_the_valence_band_top_percent": {"O 2p": 74, "Cu 3d": 22, "F 2p": 2, "the rest": 2}, "shares_within_0.3_eV_of_the_conduction_band_bottom_percent": {"Cu 3d": 74, "F 2p": 12, "O 2p": 10, "Ba 5d": 1, "the rest": 3}, "shares_of_the_highest_filled_state_percent": {"O 2p": 74, "Cu 3d": 23, "F 2p": 2, "the rest": 1}, "shares_of_the_lowest_empty_state_percent": {"Cu 3d": 71, "O 2p": 13, "F 2p": 10, "the rest": 6}, "other_spins_edge_below_the_valence_band_top_eV": 0.27, "other_spins_edge_above_the_conduction_band_bottom_eV": 3.45, "top_and_bottom_have_opposite_spins": false}, "ground_state": {"method": "r²SCAN+U", "program": "our DFT code", "energy_above_hull_meV_per_atom": 0, "magnetic_order": "ferromagnetic", "kind_of_order_is_decided_in_this_method": false}, "notes_on_the_results": {"notes": ["The highest energy at which Ba 5p holds most of the states is −10.45 eV, and the next band begins 1.40 eV above that.", "The remaining notes are on the crystal's structure and ground state.", "The magnetic order is undecided, since the lowest states are too close to rank with confidence.", "The electrons with a U may settle in several states, and this is the lowest that a search found in this cell."]}, "run_times": {"this_property": ["Our DFT code, r²SCAN+U single point with density of states, 2 runs (16 atoms, 108 k-points, 1,014-point k-mesh for the density of states, spin-polarised): 27 to 28 s each on 16 vCPUs (AMD EPYC).", "Of these, the runs added for the analysis of the shells (methods run: r²SCAN+U) used 7.2 vCPU-minutes.", "Of these, the runs added for the analysis of the band edges (methods run: r²SCAN+U) used 7.5 vCPU-minutes.", "A calculation may also rest on runs that weren't added for it."]}}